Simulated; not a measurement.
{"formula": "KLaMgS3", "space_group": "Pnma", "property": "band gap", "method": {"name": "HSE06, without phonons or spin–orbit coupling, but for the values that name the coupling", "program": "dft", "known_error": "In our tests on 150 semiconductors to which it gave 1 to 4 eV, HSE06 missed the measured gap by 0.3 eV on average, and was up to about 1 eV too narrow in ionic ones."}, "notes": ["HSE06's band edges were sought on its k-mesh, at points where the ground state's bands lie at or near their edges, and where its own levels pointed to a narrower gap. So a place that symmetry doesn't fix is usually taken from those bands, and is only rough.", "Coordinates of k are in the reciprocal axes of the conventional cell."], "structure": {"cell": {"a": 11.508, "b": 4.305, "c": 12.127}, "sites": [["K", "4c", 0.16, 0.25, 0.0041], ["La", "4c", 0.0185, 0.25, 0.6697], ["Mg", "4c", 0.2431, 0.25, 0.2887], ["S", "4c", 0.1115, 0.25, 0.4428], ["S", "4c", 0.2838, 0.25, 0.6981], ["S", "4c", 0.4478, 0.25, 0.3271]], "relaxed_in": "r²SCAN+rVV10", "starting_structure": "a calculated one from the Open Quantum Materials Database"}, "values": {"band_gap_eV": 3.61, "gap_type": "indirect", "valence_top_at": "Γ", "conduction_bottom_at": "near k = (0, 0.26, 0)", "least_direct_gap_eV": 3.7, "least_direct_gap_at": "Γ", "band_gap_with_spin_orbit_eV": 3.61}, "ground_state": {"method": "r²SCAN+rVV10", "program": "dft", "energy_above_hull_meV_per_atom": 41, "band_gap_eV": 3.0, "magnetic_order": "none"}, "notes_on_the_results": {"notes": ["Spin–orbit coupling doesn't change the gap in r²SCAN on this structure, and so is taken not to change HSE06's."]}, "run_times": {"this_property": ["HSE06 single point with band energies (24 atoms, 24 k-points, bands at 6 k-points): 29 s on 32 vCPUs (Intel Xeon).", "r²SCAN single point (24 atoms, 20 k-points): 19 s on 4 vCPUs (Intel Xeon).", "r²SCAN single point (24 atoms, 84 k-points): 24 s on 16 vCPUs (Intel Xeon).", "r²SCAN single point with band energies, 2 runs (24 atoms, 20 k-points): 25 s (bands at 17 k-points) and 37 s (bands at 55 k-points) on 16 vCPUs (Intel Xeon).", "r²SCAN single point with band energies (24 atoms, 20 k-points, bands at 6 k-points): 40 s on 4 vCPUs (Intel Xeon).", "r²SCAN+SOC single point with band energies (24 atoms, 20 k-points, with a search for the band edges over many further k-points): 49 s on 16 vCPUs (Intel Xeon).", "Together these used 55 vCPU-minutes.", "Of these, the runs added for a study of the band edges with spin–orbit coupling (methods run: r²SCAN, r²SCAN+SOC) used 40 vCPU-minutes.", "A calculation may also rest on runs that weren't added for it."]}}